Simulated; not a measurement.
{"formula": "Li4PbPdO6", "space_group": "C2", "property": "relaxed structure and formation energy", "method": {"name": "r²SCAN", "program": "our DFT code", "known_error": "On oxides and halides in our tests, it missed measured formation enthalpies by 0.07 eV per atom and volumes by 1% on average. Its competing phases and elements may have used any of our builds. Put on one zero, their energies agreed within 0.13 meV per atom in nine of ten, but about one magnetic run in fifty ended in another state."}, "notes": ["A learned potential took the relaxation's first steps, and DFT finished it. No distortion of lower symmetry was looked for, except any that an order of spins or orbitals brings, so the crystal may be unstable against one.", "The values with spin–orbit coupling rest on a further run, with no atom moved. All the others leave it out. In our tests on six compounds, our DFT code and VASP differed by 0.01 eV per atom on average in the coupling's effect on the formation energy.", "The hull is built from a list of measured and predicted phases of these elements, in the same method. Most of those were relaxed by a learned potential and then loosely by DFT, which in a few left the potential's cell as it was.", "In our tests the cohesive energies of 22 transition metals missed by 0.4 eV per atom on average, and a compound carries its elements' errors in proportion.", "Without spin–orbit coupling, which lowers free atoms of Tl, Pb, Bi and Po, the cohesive energy is too high.", "A label such as Li1 counts that element's sites, in the structure's order.", "The formation energy is relative to bcc Li, fcc Pb, fcc Pd (ferromagnetic in r²SCAN, unlike the real metal; the moments lower that metal by about 10 meV per Pd atom) and O₂ molecules.", "Our list of phases has no other structure of this formula, so none was compared.", "In our tests on compounds of Rh, Ir, Pd, Pt or Au with oxygen or a halogen, the gap in r²SCAN was typically 30 to 50% narrower than HSE06's, which may itself be too wide."], "structure": {"cell": {"a": 5.284, "b": 9.326, "c": 5.15, "beta": 108.33}, "sites": [["Li", "2a", 0, 0, 0], ["Li", "2a", 0, 0.2895, 0], ["Li", "2a", 0, 0.6174, 0], ["Li", "2b", 0, 0.4701, 0.5], ["Pb", "2b", 0, 0.805, 0.5], ["Pd", "2b", 0, 0.1357, 0.5], ["O", "4c", 0.227, 0.2878, 0.7376], ["O", "4c", 0.2384, 0.1373, 0.2637], ["O", "4c", 0.2274, 0.9818, 0.7403]], "relaxed_in": "r²SCAN", "before_relaxation": {"source": "a calculated one from the Open Quantum Materials Database", "space_group": "C2", "cell": {"a": 5.309, "b": 9.241, "c": 5.207, "beta": 109.47}, "sites": [["Li", "2a", 0, 0, 0], ["Li", "2a", 0, 0.3054, 0], ["Li", "2a", 0, 0.6329, 0], ["Li", "2b", 0, 0.4775, 0.5], ["Pb", "2b", 0, 0.813, 0.5], ["Pd", "2b", 0, 0.1446, 0.5], ["O", "4c", 0.2335, 0.2991, 0.7435], ["O", "4c", 0.2352, 0.1441, 0.2626], ["O", "4c", 0.2357, 0.9893, 0.7459]]}}, "values": {"formation_energy_eV_per_atom": -1.516, "energy_above_hull_meV_per_atom": 0, "cohesive_energy_eV_per_atom": 4.04, "band_gap_eV": 2.23, "gap_is_direct": false, "least_direct_gap_eV": 2.34, "density_g_per_cm3": 6.03, "volume_Å3_per_atom": 10.04, "magnetic_order": "none", "formation_energy_with_spin_orbit_eV_per_atom": -1.497, "band_gap_with_spin_orbit_eV": 2.22, "least_direct_gap_with_spin_orbit_eV": 2.34, "dimensions_of_bonding": 3, "is_polar": true, "nearest_neighbours_Å": {"Li–O": 2.0, "Pd–O": 2.01, "Pb–O": 2.17}, "neighbours": {"Li1 and Li2": "6 O (4 at 2.00 to 2.09 and 2 at 2.42 to 2.57 Å) [LiO₆ octahedron, uneven bonds, angles 79 to 100°]", "Li3 and Li4": "6 O at 2.06 to 2.28 Å [LiO₆ octahedron, uneven bonds, angles 80 to 104°]", "Pb": "6 O (2 at 2.17, 2 at 2.18 and 2 at 2.19 Å) [PbO₆ octahedron, angles 81 to 95°]", "Pd": "6 O (4 at 2.01 and 2 at 2.02 Å) [PdO₆ octahedron]", "O1": "1 Pd at 2.01 Å, 4 Li (3 at 2.07 to 2.28 and 1 at 2.57 Å) and 1 Pb at 2.17 Å", "O2": "4 Li at 2.00 to 2.23 Å, 1 Pd at 2.01 Å and 1 Pb at 2.19 Å", "O3": "1 Pd at 2.02 Å, 4 Li at 2.06 to 2.42 Å and 1 Pb at 2.18 Å"}, "shortest_distances_of_other_pairs_Å": {"Li–Li": 2.7, "Li–Pd": 2.87, "Li–Pb": 3.06, "Pb–Pd": 3.08}, "lowest_mixture_of_other_formulas": [{"formula": "Li2PbO3", "space_group": "C2/c", "share_of_atoms": 0.5, "formation_energy_eV_per_atom": -1.583, "structure_is_from": "the Materials Project"}, {"formula": "Li2PdO3", "space_group": "C2/m", "share_of_atoms": 0.5, "formation_energy_eV_per_atom": -1.443, "structure_is_from": "the Materials Project"}], "energy_above_that_mixture_meV_per_atom": -3}, "notes_on_the_results": {"notes": ["Through their 6 O, Li1 to Li3 each share edges with 8 Li, 2 Pb and 2 Pd, and corners with 2 Li (Li–O–Li 174°), 2 Pb and 2 Pd. Through its 6 O, Li4 shares edges with 6 Li, 3 Pb and 3 Pd, and corners with 6 Li (Li–O–Li 174°). Through its 6 O, Pb shares edges with 9 Li and 3 Pd, and corners with 6 Li. Through its 6 O, Pd shares edges with 9 Li and 3 Pb, and corners with 6 Li.", "The relaxed crystal is itself among the listed phases, one from OQMD.", "No moments survive from a start with parallel spins.", "The band gap is indirect, from the zone-boundary point k = (0.5, 0.5, −0.5) to the zone-boundary point k = (0, 1, 0.5). The least direct gap lies at the zone-boundary point k = (0, 1, 0.5). Here k is in the reciprocal axes of the conventional cell."]}, "run_times": {"relaxation_and_ground_state": ["The learned potential PET-MAD, first guess at the structure, which DFT may not use (12 atoms): 13 s on 4 vCPUs (AMD EPYC).", "Our DFT code, r²SCAN single point, 3 runs (12 atoms): from 11 s (60 k-points) to 35 s (288 k-points) on 4 vCPUs (Intel Xeon), summing to 63 s.", "Our DFT code, r²SCAN relaxation (12 atoms, 80 k-points, 5 steps): 20 s on 4 vCPUs (Intel Xeon).", "Our DFT code, r²SCAN single point with band energies (12 atoms, 80 k-points, bands at 150 k-points): 10 s on 16 vCPUs (Intel Xeon).", "Our DFT code, r²SCAN single point with band energies (12 atoms, 80 k-points, bands at 14 k-points): 17 s on 4 vCPUs (Intel Xeon).", "Our DFT code, r²SCAN+SOC single point with band energies (12 atoms, 60 k-points, bands at 11 k-points): 13 s on 16 vCPUs (Intel Xeon).", "Together these used 14 vCPU-minutes."]}}